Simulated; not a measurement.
{"formula": "LiCuMn2O6", "space_group": "Cm", "property": "band gap", "method": {"name": "HSE06, without phonons or spin–orbit coupling", "program": "dft", "known_error": "In our tests on 44 magnetic insulators of 3d metals, HSE06 missed the measured gap, mostly an edge of absorption, by 0.7 eV on average, and was usually too wide."}, "notes": ["Whether the gap is direct is judged in the zone of the magnetic cell, which is twice as large as the crystal's primitive cell and folds its bands.", "The remaining notes are on the crystal's structure and ground state.", "r²SCAN binds monovalent Cu in oxides too weakly against divalent Cu and the metal, by about 0.1 eV for each Cu atom in our test against measurement. So it makes Cu₂O unstable against CuO and Cu, though the real one is stable.", "r²SCAN+U can choose the wrong magnetic order, or give one to a crystal that really has none."], "values": {"band_gap_eV": 2.07, "gap_type": "indirect, but nearly direct", "least_direct_gap_eV": 2.09, "sizes_of_the_largest_moments_within_atomic_spheres_μB": {"Mn": 2.58}}, "structure": {"cell": {"a": 16.015, "b": 2.777, "c": 5.671, "beta": 106.39}, "sites": [["Li", "2a", 0, 0, 0], ["Cu", "2a", 0.2945, 0, 0.4506], ["Mn", "2a", 0.6183, 0, 0.4094], ["Mn", "2a", 0.9744, 0, 0.513], ["O", "2a", 0.0971, 0, 0.6185], ["O", "2a", 0.1221, 0, 0.2005], ["O", "2a", 0.4651, 0, 0.7246], ["O", "2a", 0.4906, 0, 0.2932], ["O", "2a", 0.7396, 0, 0.5587], ["O", "2a", 0.8516, 0, 0.3514]], "relaxed_in": "r²SCAN+U (U = 1.7 eV on Mn)", "starting_structure": "a calculated one from the Alexandria database"}, "ground_state": {"method": "r²SCAN+U", "program": "dft", "energy_above_hull_meV_per_atom": 82, "band_gap_eV": 1.01, "magnetic_order": "antiferromagnetic"}, "run_times": {"this_property": ["HSE06 single point with band energies (20 atoms, 32 k-points, bands at 3 k-points, spin-polarised): 92 s on 16 vCPUs (Intel Xeon)."]}}